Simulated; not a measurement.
{"formula": "C3H10Cd2N2Se2", "space_group": "Cmc2_1", "property": "band gap under pressure", "method": {"name": "r²SCAN+rVV10, from cells of slightly less and more volume with the shape and atoms relaxed, at 0 K", "program": "dft", "known_error": "In our tests of r²SCAN on nine mostly stiff crystals without moments, the gap's dE/d ln V was on average 1.0 eV from the measured one and its dE/dP 7 meV per GPa, though a soft crystal's error per GPa can be many times that."}, "notes": ["The remaining notes are on the crystal's structure and ground state.", "The gap in r²SCAN+rVV10 is typically 20 to 30% too narrow, by our tests."], "values": {"gap_slope_with_pressure_meV_per_GPa": 69.9, "gap_slope_with_log_volume_eV": -1.63, "least_direct_gap_slope_with_log_volume_eV": -1.63, "hydrostatic_bulk_modulus_GPa": 23.3}, "structure": {"cell": {"a": 20.59, "b": 6.852, "c": 6.744}, "sites": [["N", "8b", 0.1224, 0.1885, 0], ["H", "4a", 0, 0.0124, 0], ["H", "4a", 0, 0.2047, 0.1745], ["H", "8b", 0.0605, 0.2254, 0.7596], ["H", "8b", 0.0599, 0.4166, 0.9327], ["H", "8b", 0.1258, 0.2182, 0.1482], ["H", "8b", 0.1276, 0.0409, 0.9844], ["Cd", "8b", 0.21, 0.3489, 0.8524], ["C", "4a", 0, 0.1719, 0.0152], ["C", "8b", 0.0605, 0.2573, 0.9187], ["Se", "8b", 0.1798, 0.2956, 0.4757]], "relaxed_in": "r²SCAN+rVV10", "starting_structure": "a measured one from the Crystallography Open Database"}, "ground_state": {"method": "r²SCAN+rVV10", "program": "dft", "energy_above_hull_meV_per_atom": 54, "band_gap_eV": 2.77, "magnetic_order": "none"}, "notes_on_the_results": {"notes": ["With 2% less and more volume (steps of 0.02 in ln V), and the shape and atoms relaxed, the pressure changes by +0.49 and −0.44 GPa, which is a bulk modulus of 23.3 GPa. Each 1% of volume changes a by 0.11%, b by 0.51% and c by 0.39%.", "The r²SCAN+rVV10 gap changes by +32 meV when squeezed and by −33 meV when stretched, so dE/d ln V is −1.63 eV and dE/dP is 69.9 meV per GPa.", "The gap stays direct, so the least direct gap has nearly the same slope."]}, "run_times": {"this_property": ["r²SCAN+rVV10 relaxation in a fixed cell, 8 runs (38 atoms, 100 k-points): from 28 s (2 steps) to 1.7 min (7 steps) on 16 vCPUs (Intel Xeon), summing to 8.0 min.", "r²SCAN+rVV10 single point with band energies, 3 runs (38 atoms, 24 k-points, bands at 24 k-points): 17 to 20 s each on 16 vCPUs (Intel Xeon), summing to 54 s.", "Together these used 2.4 vCPU-hours."]}}